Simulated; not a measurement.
{"formula": "Cu4OF6", "space_group": "P4_2/nmc", "property": "altermagnetism and spin splitting", "method": {"name": "r²SCAN+U (U = 3 eV on Cu)", "program": "dft", "known_error": "Its classing of a given order agreed with a second analysis for all 137 antiferromagnets in our tests, so it is as sure as the calculated order and structure."}, "notes": ["In the calculated order, spins are parallel out to 3.33 Å, and opposed in all of the Cu–Cu pairs at 3.43 Å and in half at 3.45 Å. The real crystal's pattern can be another.", "The remaining notes are on the crystal's structure and ground state.", "In our tests on five chlorides and bromides, the gap in r²SCAN with a U was up to 1.5 eV too narrow. We have tested no fluoride, whose gap may be several eV too narrow.", "r²SCAN+U can choose the wrong magnetic order, or give one to a crystal that really has none."], "caution": "The crystal's structure or ground state is in some doubt; see the notes after the results.", "values": {"is_altermagnet": false, "largest_spin_moment_within_a_sphere_μB": 0.78, "best_other_order_less_best_altermagnet_meV_per_magnetic_atom": -1.6}, "structure": {"origin_choice": 2, "cell": {"a": 6.766, "c": 5.096}, "sites": [["Cu", "8g", 0.25, 0.5037, 0.0683], ["O", "2a", 0.75, 0.25, 0.75], ["F", "4d", 0.25, 0.25, 0.4225], ["F", "8f", 0.5378, 0.4622, 0.25]], "relaxed_in": "r²SCAN+U (U = 3 eV on Cu)", "starting_structure": "a calculated one from the Materials Project"}, "ground_state": {"method": "r²SCAN+U", "program": "dft", "energy_above_hull_meV_per_atom": 43, "magnetic_order": "antiferromagnetic"}, "notes_on_the_results": {"notes": ["It isn't an altermagnet, since a translation takes one spin's atoms to the other's, which makes the two spins' bands the same at every k-point. Of the orders that were searched, the best altermagnet lies 1.6 meV per Cu higher. That compares the best order of each sort on the structure and k-points of the search's rougher runs, and so leaves out what each gains by relaxing.", "The remaining notes are on the crystal's structure and ground state.", "Learned potentials relaxed some other structures of this formula and put them higher, and DFT didn't calculate them, so one may still be lower."]}}